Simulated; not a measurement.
{"formula": "Hf2CrB2", "space_group": "P4/mbm", "property": "magnetic moments under pressure", "method": {"name": "r²SCAN, from cells of slightly less and more volume with the shape and atoms relaxed, at 0 K", "program": "dft", "known_error": "In our tests of r²SCAN on three strongly magnetic metals, the net moment's fall with pressure was within 12% of the measured one in two of them, but three times too small in YFe₂, and in 29 crystals whose d ln m/d ln V was 1 or more, another meta-GGA found no magnetic order in half, and typically differed by a factor of two in the rest."}, "notes": ["The values leave out spin–orbit coupling.", "The remaining notes are on the crystal's structure and ground state.", "r²SCAN puts the magnetic metals Cr, Fe and Co too low in energy beside many of their compounds, so one that has been made can seem unstable, most of all where that element is among its competing phases.", "r²SCAN can give a metal moments that are too large, or that the real one lacks, and can choose the wrong order."], "structure": {"cell": {"a": 6.138, "c": 3.384}, "sites": [["Hf", "4g", 0.1813, 0.6813, 0], ["Cr", "2b", 0, 0, 0.5], ["B", "4h", 0.3929, 0.8929, 0.5]], "relaxed_in": "r²SCAN", "starting_structure": "a calculated one from the Alexandria database"}, "values": {"log_moment_slope_with_log_volume": 2.3, "hydrostatic_bulk_modulus_GPa": 190}, "ground_state": {"method": "r²SCAN", "program": "dft", "energy_above_hull_meV_per_atom": 49, "magnetic_order": "antiferromagnetic"}, "notes_on_the_results": {"notes": ["With 2% less and more volume (steps of 0.02 in ln V), and the shape and atoms relaxed, in the same magnetic order, the pressure changes by +3.97 and −3.65 GPa, which is a bulk modulus of 190 GPa. Each 1% of volume changes a by 0.31% and c by 0.38%.", "The integral of the spin density's size, which is 0.47 μB per atom, changes by −4.48% when squeezed and by +4.73% when stretched, so d ln m/d ln V is 2.30."]}, "run_times": {"this_property": ["r²SCAN relaxation in a fixed cell, 7 runs (20 atoms, 320 k-points, spin-polarised): from 34 s (2 steps) to 2.1 min (4 steps) on 16 vCPUs (Intel Xeon), summing to 8.6 min."]}}